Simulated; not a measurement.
{"film": "amorphous In₂O₃", "defect": "one added F", "series": "Added F atoms in amorphous In₂O₃, from site to site", "method": "Plane-wave PAW DFT in our DFT code, at the one k-point (¼, ¼, ¼) and at the film's own fixed lattice. r²SCAN found the structures, with the middle of a smooth cutoff at 330 eV in the searches and then at 540 eV. HSE06, DD-PBE0 and HISS are single points at those structures, at 510 eV. DD-PBE0 has 1/ε∞ = 0.243 of exact exchange, by the film's calculated ε∞, and HISS is a double range-separated hybrid. An even number of electrons was relaxed without spin, and then tested for a lower magnetic state in r²SCAN, but not in the hybrids. \"HSE06, relaxed\" is no single point, but has each structure converged again in HSE06. At each charge DFT relaxed starting structures about the site. Where a first round of those gave a form of the wanted sort, with an even number of electrons, a learned potential proposed more. The lowest form of that sort was taken, which needn't be the lowest in the cell. Where hops were searched, it then settled, step by step, into any lower minimum that it reaches with its charge kept, either over less than 0.2 eV or, if that minimum is no hop away, by a way no higher than its lowest hop. The film wasn't annealed about it. Only the ion F⁻ was searched, between the film's atoms or in the place of an O that it pushes out. The first starts lay within about 3.5 Å of the chosen O, and were followed wherever they relaxed to. A formation energy has the Fermi level at the same method's conduction edge, counts F from ½F₂ at rest, and has Kumagai and Oba's correction for a charge's images. The edges are from a 2×2×2 mesh through Γ. Electrons that spread over more than a quarter of the atoms are the band's, and give no value. Atoms' charges and spins, lengths and harmonic wavenumbers are r²SCAN's, the last with all but the defect's own atoms held. A free energy adds the ideal gases, those atoms' modes and an O₂'s spin states, less the chosen O's three modes for each O of the film that those atoms include or replace, and no other change in the film's vibrations or edges. To see whether the glass itself had relaxed, each of r²SCAN's forms was undone and relaxed, which can miss a gain. A form one hop away wasn't, and may include one. It's the end of a hop that was recorded, and others may end lower. In, Ga and Zn count as bonded to O, F or N within 2.65, 2.35 and 2.5 Å, and to Cl within 0.35 more. Two anions are bonded within 2.1 Å, or 2.3 with Cl. A metal's count of O leaves out an added O₂. Its bond to O is broken or made if it passes that length by 0.15 Å on both sides. Coordinates are in Å from the middle of the defect's anions, or from the O that has most of a lone hole, as are a form's distances to the chosen site and to other forms. The film's change leaves out any atom that is added or taken out, with its bonds.", "film's_making": "The film is modelled by 7 cubic, periodic and stoichiometric cells of 180 atoms, with no surface and no hydrogen of their own. A learned potential cooled each from a melt, at 30 K/ps from 1,900 to 700 K, at no pressure. Most compositions were cooled more slowly, but those like this one then tend to crystallise. 5 more of this film's cells were dropped for beginning to crystallise. r²SCAN relaxed the cells to zero pressure, though a cube keeps a shear stress of about 1 GPa, and aged them: it put a vacancy (neutral, and +2) or a proton at each O, or a hydride beside each metal atom, relaxed, undid that and relaxed again, and kept any form that was over 0.04 eV lower with no O–O or metal–metal bond. A wider search can still find lower ones. A sputtered or ALD film isn't made so, and its structure may differ.", "known_errors": "At 30 sites of ten such defects in three compositions, r²SCAN's search was repeated with up to twice the starts and other random shakes. Of their 55 forms, 51 kept their energy within 0.05 eV. The other four differed by 0.3 to 0.5 eV (20 to 35% of r²SCAN's mean gap), two each way, so a search can miss a lower form. In cells four times as large, relaxed again in r²SCAN at the lower cutoff and with no new search, 55 formation energies moved by 0.13 eV, and 39 levels by 0.12 (root mean squares; both about 9% of that gap). Those of charged added O, of two holes and of two trapped electrons moved by up to 0.5. At the same structures, 16 r²SCAN levels differed in VASP by 0.04 eV, and 47 formation energies by 0.08 (root mean squares; 3 and 6% of that gap).", "lab_check": "No energy or level of this defect in an amorphous film was compared with a measurement, so those and their trends with composition are unchecked. In crystals, the enthalpies of making ZnF₂ and GaF₃ from their metals' oxides and F₂, with O₂ given off, were compared with measured ones, at 298 K and with r²SCAN's harmonic modes. HSE06's were 2.5% off (0.05 eV for each F; a root mean square), within our bar of 0.2 eV, r²SCAN's and DD-PBE0's 3%, and HISS's 6%. HSE06's gap of amorphous InGaZnO₄ is 21% under measured ones, and DD-PBE0's and HISS's are 8 to 9% over.", "cell": {"atoms": "In72 O108", "side_Å": 13.46, "film's_density_g/cm³": 6.77}, "site": "cell 3, site 153, an O that was chosen at random, apart from its cell's others", "cell's_gap_eV": {"r²SCAN": 0.95, "HSE06": 1.92, "DD-PBE0": 2.54, "HISS": 2.86, "HSE06, relaxed": 2.01}, "calculated_static_permittivity_in_the_correction": 15.9, "charges": [{"charge": "−1", "starting_structures": "45", "it_is": "a fluoride ion", "its_anions": [{"atom": "F", "its_metals_(and_how_many_O_each_has)": "In at 2.30 Å (5 O), In at 2.33 Å (5 O), In at 2.35 Å (4 O)", "Bader_charge_e": -0.82}], "from_the_chosen_site_Å": 5.07, "film's_change": {"furthest_move": "In by 1.11 Å", "move_over_0.5_Å": "1 In and 2 O", "bonds_broken": "3 In–O", "bonds_made": "4 In–O"}, "atoms_within_3.5_Å_xyz": "F 0.00 0.00 0.00; In 0.78 0.81 -2.01; In 0.38 0.53 2.23; In 1.49 -1.73 -0.53; O 1.73 -1.25 1.61; O -1.41 0.61 -2.22; O 2.57 0.09 -0.91; O -0.32 -2.47 -1.31; O 0.37 2.63 -1.00; O -1.44 -0.31 2.44; In -2.09 -1.30 -1.81; O 2.05 1.63 1.73; In -1.74 2.51 -1.02; O -2.86 -1.56 0.27; O 1.20 -1.02 -3.07", "its_own_atoms'_wavenumbers_cm⁻¹": [305, 254, 214], "formation_energy_eV": {"r²SCAN": -2.81, "HSE06": -2.58, "DD-PBE0": -2.87, "HISS": -3.13, "HSE06, relaxed": -2.59}, "of_which_the_images'_correction_in_r²SCAN_eV": 0.05, "to_add_for_a_free_energy_eV": {"against": "1 bar of F₂", "100 °C": 0.32}}], "notes": ["At charge −1, this is the form into which it settled while its hops were searched, 0.04 eV under the first search's lowest in r²SCAN."], "note_on_the_runs": "A run of rough relaxations has up to four, with the time of all and the steps of the longest.", "run_times": ["rough r²SCAN relaxations of a search, in our DFT code, 14 runs (180 to 181 atoms): 212 to 1,857 s each on 4 vCPUs (AMD EPYC, AMD EPYC 9755, Intel Xeon).", "relaxations with a learned potential, and not DFT (181 atoms): 8 s on one shared H100.", "r²SCAN relaxation and single point, in our DFT code, 2 runs (181 atoms): 291 to 1,107 s each on 8 vCPUs (AMD EPYC, Intel Xeon).", "single points in HSE06, DD-PBE0, HISS, with the search for lower states, in our DFT code, 2 runs (181 atoms): 42 to 43 s each on one H100.", "HSE06 relaxation and single point, in our DFT code, 2 runs (181 atoms): 23 to 24 s each on one H100.", "r²SCAN force constants by finite differences, in our DFT code, 3 runs (180 to 181 atoms): 305 to 370 s each on 8 vCPUs (AMD EPYC, AMD EPYC 9755, Intel Xeon).", "the molecule F₂ in each method, with its modes, in our DFT code (2 atoms): 136 s on 8 vCPUs (AMD EPYC).", "rough r²SCAN relaxations of a search, in our DFT code (180 atoms): 66 s on 8 vCPUs (AMD EPYC).", "r²SCAN relaxation and single point, in our DFT code (180 atoms): 14 s on one H200.", "single points in HSE06, DD-PBE0, HISS, with the search for lower states, in our DFT code (180 atoms): 48 s on one H200.", "HSE06 relaxation and single point, in our DFT code (180 atoms): 25 s on one H200.", "single points in r²SCAN, HSE06, DD-PBE0, HISS, with the search for lower states, in our DFT code (180 atoms): 130 s on one H200.", "single points in HSE06, with the search for lower states, in our DFT code (180 atoms): 45 s on one H200."]}